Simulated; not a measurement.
{"formula": "Co2VAl", "space_group": "Fm-3m", "property": "plasma frequency and Fermi velocity", "method": {"name": "r²SCAN", "program": "The DFT code and BoltzTraP2 26.3.1", "known_error": "In our tests on 28 metals, its plasma frequencies missed the measured ones by 13% in the median and were mostly too high, most of all in the magnets Fe and FeSn, at 1.7 and 2.6 times the measured."}, "notes": ["BoltzTraP2 interpolated the bands from 145 irreducible k-points. The sums over the Fermi surface are at 300 K, without spin–orbit coupling. The plasma frequency is Drude's, unscreened. All electrons are taken to have one mean free path λ, which isn't calculated. Correlations that make electrons heavier are left out.", "These are the figures of the magnetic order that is given, and can change much with that order.", "The remaining notes are on the crystal's structure and ground state.", "r²SCAN can give a metal moments that are too large, or that the real one lacks, and can choose the wrong order."], "structure": {"cell": {"a": 5.72}, "sites": [["Co", "8c", 0.25, 0.25, 0.25], ["V", "4a", 0, 0, 0], ["Al", "4b", 0.5, 0.5, 0.5]], "relaxed_in": "r²SCAN", "starting_structure": "a calculated one from the Materials Project"}, "values": {"plasma_frequency_eV": 2.73, "rms_fermi_velocity_1e5_m_per_s": 3.46, "resistivity_times_mean_free_path_1e-16_ohm_m2": 23.2, "spin_polarisation_of_current_percent": 100}, "ground_state": {"method": "r²SCAN", "program": "dft", "energy_above_hull_meV_per_atom": 0, "magnetic_order": "ferromagnetic"}, "notes_on_the_results": {"notes": ["The mean plasma frequency is 2.73 eV for the majority spin and 0.03 eV for the minority spin, which add in squares. In these sums the two spins have 0.28 and 0.00 states per eV and atom. With one relaxation time, the current's spin polarisation is 100%, in favour of the majority spin."]}, "run_times": {"this_property": ["r²SCAN single point with band energies, 3 runs (4 atoms, 17×17×17 k-mesh, spin-polarised): from 17 s (bands at 320 k-points) to 18 s (bands at 145 k-points) on 4 vCPUs (AMD EPYC), summing to 53 s.", "BoltzTraP2, band interpolation and Boltzmann transport, 2 runs (4 atoms, 8 bands): 7 s (145 irreducible k-points) and 8 s (72 irreducible k-points) on 4 vCPUs (Intel Xeon).", "Together these used 4.5 vCPU-minutes."]}}